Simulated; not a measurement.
{"formula": "BaIn2Se4", "space_group": "Fddd", "property": "self-trapping of a carrier as a small polaron", "of": {"carrier": "hole"}, "method": {"name": "r²SCAN+rVV10 supercell at one k-point, searched from several distortions in PBEsol, with the carrier's self-interaction avoided by taking its energy from an orbital of the distorted, neutral cell and its forces from a run with a twentieth of it, and corrected for the cell's size", "program": "VASP 6.6.1, with our DFT code for the permittivities, and pydefect 0.10.1 for the correction", "known_error": "In 34 cases in oxides and halides, of which only three were free holes, it agreed with measurement on whether a carrier traps itself."}, "notes": ["A starting distortion around a single atom was calculated for Se, and for no other element. A lower state may have been missed, since the starting structures covered three of the four sites of Se.", "Only a few of the crystal's bonds and sites were distorted, so a trap elsewhere isn't ruled out.", "The remaining notes are on the crystal's structure and ground state.", "The gap in r²SCAN+rVV10 is typically 20 to 30% too narrow, by our tests."], "structure": {"origin_choice": 2, "cell": {"a": 13.639, "b": 22.529, "c": 22.768}, "sites": [["Ba", "8a", 0.125, 0.125, 0.125], ["Ba", "8b", 0.125, 0.125, 0.625], ["Ba", "16g", 0.125, 0.125, 0.3726], ["In", "32h", 0.0868, 0.3043, 0.2498], ["In", "32h", 0.1245, 0.2613, 0.7507], ["Se", "32h", 0.001, 0.25, 0.3372], ["Se", "32h", 0.0014, 0.2504, 0.6633], ["Se", "32h", 0.0043, 0.0927, 0.2488], ["Se", "32h", 0.0166, 0.0853, 0.7512]], "relaxed_in": "r²SCAN+rVV10", "starting_structure": "a calculated one from the Materials Project"}, "values": {"trapping_energy_eV": 0.0}, "ground_state": {"method": "r²SCAN+rVV10", "program": "our DFT code", "energy_above_hull_meV_per_atom": 0, "magnetic_order": "none"}, "notes_on_the_results": {"notes": ["The supercell has 56 atoms, and its images lie 13.2 Å apart. In that cell, at one mean-value k-point, away from Γ, VASP relaxed five starting distortions with PBEsol, and then with r²SCAN+rVV10 the lowest that stayed localised and the likeliest that didn't. In r²SCAN+rVV10, at that k-point, the undistorted cell's highest filled orbital is 90% on Se and 7% on In, counting only what lies within spheres about the atoms.", "No self-trapped hole was found. Held on a single Se (one with 2 Ba and 2 In neighbours), it costs 0.11 eV more than a free hole at the valence-band top, and is on the verge of spreading out. So the trapping energy is given as 0. A large polaron, wider than the cell, isn't ruled out."]}, "run_times": {"this_property": ["Our DFT code, r²SCAN single point, 2 runs (56 atoms): 13 s (9 k-points) and 30 s (3×3×3 k-mesh) on 16 vCPUs (AMD EPYC).", "Our DFT code, r²SCAN single point with band energies, 2 runs (56 atoms, 9 k-points): 22 s (bands at 4 k-points) and 33 s (bands at 12 k-points) on 16 vCPUs (AMD EPYC).", "Our DFT code, r²SCAN DFPT Γ-point phonons, permittivity and Born charges with their ground state (56 atoms, 2×2×2 k-mesh, further k-points of its own for the field's response): 9.4 min on 16 vCPUs (AMD EPYC).", "pydefect, finite-size charge corrections, 5 runs: 2 to 3 s each on 4 vCPUs (AMD EPYC), summing to 12 s."]}}